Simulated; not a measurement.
{"title": "an adsorbed MoOF taking F from the terrace, and leaving as MoOF₂, on Mo(110) with 4 F on the cell's terrace", "sort": "a metal adatom's uptake of a ligand, and its desorption", "process": "chemical etching, by neutral molecules or atoms in a vacuum, with no ions, light or solvent", "equation": "*MoOF + *F → MoOF₂(g)", "notation": "A star marks an atom or group that is bound to the metal, and (g) one molecule in the gas. The adatom is written with every ligand that touches it, whether or not that also touches the terrace.", "surface": "Mo(110), with one Mo adatom as *MoOF, and 4 further F on the terrace in each cell (3.6 per nm²). A learned potential relaxed 240 arrangements, and DFT 3 of the lowest that have just those ligands on the adatom, a further F near it and a whole terrace. The lowest that kept those ligands and the terrace in DFT began the search for paths. But the energies count from a form that r²SCAN+rVV10 puts about 0.19 eV lower. It came from a later check, which compared the minima that DFT had already met with any new ones that a learned potential proposed and DFT relaxed, with the further F at any distance. Another may be lower still.", "series": [{"series": "A metal's adatom takes a ligand from the terrace and desorbs (the element that it takes: F; the atoms of that element that it already has: 1; its other ligands, which are O atoms: 1; the atoms of that element on the cell's terrace: 4)", "what_changes": "the metal and its face", "here": "Mo on Mo(110)"}, {"series": "A metal's adatom takes a ligand from the terrace and desorbs (the metal and its face: Mo on Mo(110); the atoms of that element that it already has: 1; its other ligands, which are O atoms: 1; the atoms of that element on the cell's terrace: 4)", "what_changes": "the element that it takes", "here": "F"}, {"series": "A metal's adatom takes a ligand from the terrace and desorbs (the metal and its face: Mo on Mo(110); the element that it takes: F; its other ligands, which are O atoms: 1; the atoms of that element on the cell's terrace: 4)", "what_changes": "the atoms of that element that it already has", "here": 1}, {"series": "A metal's adatom takes a ligand from the terrace and desorbs (the metal and its face: Mo on Mo(110); the element that it takes: F; the atoms of that element that it already has: 1; the atoms of that element on the cell's terrace: 4)", "what_changes": "its other ligands, which are O atoms", "here": 1}, {"series": "A metal's adatom takes a ligand from the terrace and desorbs (the metal and its face: Mo on Mo(110); the element that it takes: F; the atoms of that element that it already has: 1; its other ligands, which are O atoms: 1)", "what_changes": "the atoms of that element on the cell's terrace", "here": 4}], "method": {"slab": "The slab was cut from the bulk crystal, with 4 atomic layers. The lowest 2 are held at the bulk's places. For this record DFT relaxed all but the 32 held atoms of the slab's 71 (Mo₆₅OF₅), in a periodic cell of 10.89 by 10.89 Å at 109° (1.12 nm²) that is 22.5 Å high.", "dft": "Plane-wave PAW DFT, with a cutoff of 570 eV (around which the plane waves fade out), a 3×3 mesh of k-points centred on Γ, Gaussian smearing of 0.2 eV and a dipole correction. Each gas is one molecule in a box, at the same cutoff. Structures were converged on r²SCAN+rVV10's own forces, to 0.03 eV/Å unless a doubt says otherwise, by our optimiser, in which a learned potential only chooses the next point. Each energy is then a single point with a search for lower electronic states, magnetic ones included. The values in rev-vdW-DF2 and RPBE are such single points on r²SCAN+rVV10's structures, and not those methods' own minima or saddles. RPBE has no dispersion term, so can put a state that dispersion binds, as it does a large adsorbed molecule, far too high.", "search": "Paths were searched with the potential PET-MAD (PET-MAD-S 1.6, learned from r²SCAN without spin), with D3(BJ) added. From 2 choices of reacting atoms it relaxed 441 poses with the bonds half made, tried to climb from 18 of them to saddles, and drove the bonds from 40 other starts, and found 46 paths, repeats included. The choices were of these sorts: with F pulled along the terrace; with F pulled off the terrace. 4 of the lowest paths were then tried in DFT. Each saddle has a negative curvature in DFT, and was followed down on both sides. A lower path, or another reaction altogether, may exist. Beside those counts, a second search from 50 new starts, with another learned potential, offered DFT three further paths. A further search with the first potential set a terrace's F down all around the group, and pulled it in from 8 places where it came to rest. That gave no path, or none that looked clearly better, for DFT to follow. The path from those searches leaves out a move of over 1 Å on the terrace. So a learned potential tried 368 hops, turns and uptakes, in search of a whole route, with any minima that the terrace's symmetry or an exchange of like atoms relates taken as one. DFT sized 2 routes, by a few steps of relaxation at new minima, and across the proposed modes of new saddles. The record gives the best that DFT then followed, with each saddle converged and followed down on both sides. Not every saddle's vibrations were calculated, and at those without, only a few directions were tested for a second negative curvature.", "zero_point_terms": "They are harmonic, from the vibrations of 8 atoms at and around the reacting bonds, with all the others held.", "warnings": "The optimiser's points go through the program's interface for dynamics, which can warn of a trajectory's energy whenever the search jumps to an unrelated structure. A real change of electronic state at a given structure shows against its single point, and is then listed as a doubt."}, "known_errors": ["This sort of step hasn't been checked against measurements. In a related check of 14 measured bonds of H, O, Cl and I atoms to metals, r²SCAN+rVV10 overbound by a mean 12% (28% in the four with a halogen), where RPBE erred by 5%.", "In 25 such steps whose site and path were searched again, from other seeds and harder, the barrier moved by a mean 0.09 eV (16%). It fell by 0.1 to 0.2 eV in four, and rose by 0.1 to 0.5 eV in six. ", "Energies are electronic ones, extrapolated to no smearing, with no zero-point, thermal or entropy terms and no spin–orbit coupling. They hold for this slab and coverage, and the slab's size wasn't varied for this case.", "The adatom stands for one that a step edge, an ion or earlier etching has supplied, and the cost of making it isn't included. Real metals often etch through a thicker reacted layer, or as dimers and trimers, which weren't calculated."], "doubts": ["The leaving molecule has an open shell, for which semilocal DFT without spin–orbit coupling is less sure. That bears only on the energies to the gas.", "Some of these results are doubtful; see the notes after them."], "reacting_bonds": {"mechanism_searched": "The adatom binds one more F, which may also stay bound to the terrace. The path ends at the adsorbed MoOF₂, if that has a minimum, and the desorption is then given only as an energy.", "bonds_to_form": ["Mo65–F68"], "bonds_free_to_break_or_stay": ["Mo53–F68", "Mo56–F68", "Mo57–F68"]}, "outcome": "Three saddles were found on the path. The step's largest rise is from the surface before the step to the products apart. The path's end is barely a minimum, and would hardly last. At the path's end the new ligand is on 2 terrace atoms.", "values": [{"quantity": "barrier", "definition": "The energy of saddle 3 less that of the surface before the step. It's the path's largest rise from a minimum to a later saddle.", "eV": {"r²SCAN+rVV10": 0.91, "rev-vdW-DF2": 0.85, "RPBE": 0.83}, "agreement": "The slab's 2 methods with dispersion span 0.06 eV, or 7% of r²SCAN+rVV10's value.", "zero_point_term_to_add_eV": {"r²SCAN+rVV10": -0.02}}, {"quantity": "reverse barrier", "definition": "The energy of saddle 3 less that of the path's end. It's the largest such rise on the way back from the path's end, from a minimum that has the new bond, and before any clearly lower one that lacks it.", "eV": {"r²SCAN+rVV10": 0.0, "rev-vdW-DF2": 0.0, "RPBE": 0.0}, "agreement": "The slab's 2 methods with dispersion span 0.00 eV.", "zero_point_term_to_add_eV": {"r²SCAN+rVV10": 0.0}}, {"quantity": "largest rise", "definition": "Each method's own largest rise from one state to a later one, between the reactants and the products, among the states that it calculated. In r²SCAN+rVV10 it's from the surface before the step to the products apart.", "eV": {"r²SCAN+rVV10": 5.35, "rev-vdW-DF2": 5.0, "RPBE": 3.49}, "agreement": "The slab's 2 methods with dispersion span 0.35 eV, or 7% of r²SCAN+rVV10's value.", "zero_point_term_to_add_eV": {"r²SCAN+rVV10": -0.04}}, {"quantity": "reaction energy", "definition": "The energy of the products apart less that of the surface before the step. It's negative where the step releases energy. The surface after is the lowest of 3 relaxed forms.", "eV": {"r²SCAN+rVV10": 5.35, "rev-vdW-DF2": 5.0, "RPBE": 3.49}, "agreement": "The slab's 2 methods with dispersion agree on the sign, and span 0.35 eV, or 7% of r²SCAN+rVV10's value. RPBE, without dispersion, has the same sign as r²SCAN+rVV10.", "zero_point_term_to_add_eV": {"r²SCAN+rVV10": -0.04}}, {"quantity": "reaction energy before anything leaves", "definition": "The energy of the path's end less that of the surface before the step. The path's end may not be the adsorbed product's lowest form.", "eV": {"r²SCAN+rVV10": 0.91, "rev-vdW-DF2": 0.86, "RPBE": 0.83}, "agreement": "The slab's 2 methods with dispersion agree on the sign, and span 0.05 eV, or 5% of r²SCAN+rVV10's value. RPBE, without dispersion, has the same sign as r²SCAN+rVV10.", "zero_point_term_to_add_eV": {"r²SCAN+rVV10": -0.01}}, {"quantity": "desorption energy of what leaves", "definition": "The energy of the products apart less that of the path's end. It includes the surface's relaxation afterwards, and no barrier to it was searched for. The path's end may not be the adsorbed product's lowest form.", "eV": {"r²SCAN+rVV10": 4.44, "rev-vdW-DF2": 4.15, "RPBE": 2.66}, "agreement": "The slab's 2 methods with dispersion agree on the sign, and span 0.29 eV, or 7% of r²SCAN+rVV10's value. RPBE, without dispersion, has the same sign as r²SCAN+rVV10.", "zero_point_term_to_add_eV": {"r²SCAN+rVV10": -0.03}}, {"quantity": "reaction energy to the lowest adsorbed product found", "definition": "The energy of the lowest adsorbed product found, less that of the surface before the step. It came from a later check, which compared the minima that DFT had already met with any new ones that a learned potential proposed and DFT relaxed. No path to it is given. In it the adatom is on 4 terrace atoms, and has F at 1.89 Å (clear of the terrace), F at 1.97 Å (on 1 terrace atom) and O at 2.07 Å (on 3 terrace atoms).", "eV": {"r²SCAN+rVV10": 0.62, "rev-vdW-DF2": 0.51, "RPBE": 0.39}, "agreement": "The slab's 2 methods with dispersion agree on the sign, and span 0.11 eV, or 18% of r²SCAN+rVV10's value. RPBE, without dispersion, has the same sign as r²SCAN+rVV10."}, {"quantity": "desorption energy from the lowest adsorbed product found", "definition": "The energy of the products apart less that of this adsorbed product. No barrier to it was searched for.", "eV": {"r²SCAN+rVV10": 4.73, "rev-vdW-DF2": 4.49, "RPBE": 3.1}, "agreement": "The slab's 2 methods with dispersion agree on the sign, and span 0.24 eV, or 5% of r²SCAN+rVV10's value. RPBE, without dispersion, has the same sign as r²SCAN+rVV10."}], "rate_constants": {"about": "log₁₀ of rates in s⁻¹ over one saddle at one site, by harmonic transition-state theory. Each takes its method's energies, and r²SCAN+rVV10's quantum vibrations of the atoms that the zero-point terms cover, with those under 50 cm⁻¹ raised to that. The spread is that of the methods with dispersion. It isn't the whole error, since tunnelling, other paths, anharmonic motion and the other atoms' entropy are left out. None is given where a barrier is too low for the theory, or from a molecule that the method binds by under 3kT. They haven't been checked against measurements, and aren't rates of growth or etching.", "tables": [{"of": "From the surface before the step over saddle 3. The products lie above this saddle, so the whole step can be far slower.", "rates": [{"celsius": 25, "log10_per_second": {"r²SCAN+rVV10": -2.6, "rev-vdW-DF2": -1.6, "RPBE": -1.2}, "spread_in_decades": 1.0}, {"celsius": 250, "log10_per_second": {"r²SCAN+rVV10": 4.0, "rev-vdW-DF2": 4.5, "RPBE": 4.8}, "spread_in_decades": 0.5}, {"celsius": 600, "log10_per_second": {"r²SCAN+rVV10": 7.5, "rev-vdW-DF2": 7.8, "RPBE": 8.0}, "spread_in_decades": 0.3}]}]}, "notes": ["In the surface after the step the other adsorbed F atoms are in the lowest arrangement that was relaxed for this record, so the energies to the gas include their rearranging."], "states": {"about": "All of these are r²SCAN+rVV10's, unless a key names another method. An atom's number is its place in the cell, and a bonded neighbour is any atom within about 1.3 times the sum of the covalent radii, which at a saddle can be a mere contact. Energies count from the surface before the step, with any arriving gas far away. An imaginary wavenumber is from DFT's curvature along a direction that the optimiser's model gave, so its size is a lower limit. Atoms' moments are Hirshfeld's. Where a molecule has no bound empty level, its LUMO is a state of its box. A d band's centre is taken from 10 eV below the Fermi level to 5 eV above. The dipole is the whole cell's, and is positive where its positive end is on top.", "in_order": [{"state": "the surface before the step", "is": "a minimum", "energy_eV": 0.0, "lengths_Å": {"Mo65–F68": 3.5, "Mo53–F68": 2.27, "Mo56–F68": 2.1, "Mo57–F68": 3.68}, "bonded_neighbours_Å": {"Mo53": "F68 2.27, 10 Mo at 2.52 to 3.20", "Mo56": "F68 2.10, F71 2.27, 10 Mo at 2.50 to 3.22", "Mo57": "F71 2.23, 10 Mo at 2.51 to 3.20", "Mo65": "F67 1.87, O66 2.07, Mo49 2.44, Mo64 2.54, Mo52 2.83, Mo61 2.91", "F68": "Mo56 2.10, Mo53 2.27, Mo52 2.28"}, "bader_charges_e": {"Mo53": 0.17, "Mo56": 0.35, "Mo57": 0.17, "Mo65": 0.82, "F68": -0.73}, "work_function_eV": 5.04, "d_band_centres_from_the_fermi_level_eV": {"Mo53": -0.38, "Mo56": -0.45, "Mo57": -0.39, "Mo65": -0.04}, "dipole_e_Å": -0.14}, {"state": "the path's start", "is": "a minimum", "energy_eV": 0.0, "lengths_Å": {"Mo65–F68": 3.5, "Mo53–F68": 2.27, "Mo56–F68": 2.1, "Mo57–F68": 3.68}}, {"state": "saddle 1", "is": "a saddle", "energy_eV": 0.47, "lengths_Å": {"Mo65–F68": 3.79, "Mo53–F68": 2.11, "Mo56–F68": 2.12, "Mo57–F68": 2.7}, "angles_deg": {"Mo53–F68–Mo65": 69, "Mo56–F68–Mo65": 94, "Mo57–F68–Mo65": 138}, "imaginary_wavenumber_per_cm": 42, "bonded_neighbours_Å": {"Mo53": "F68 2.11, 10 Mo at 2.58 to 3.22", "Mo56": "F68 2.12, 10 Mo at 2.54 to 3.28", "Mo57": "F71 2.11, 10 Mo at 2.56 to 3.28", "Mo65": "F67 1.87, O66 1.91, Mo49 2.42, Mo52 2.57, Mo64 2.87, Mo61 3.21", "F68": "Mo53 2.11, Mo56 2.12"}, "bader_charges_e": {"Mo53": 0.31, "Mo56": 0.23, "Mo57": 0.28, "Mo65": 0.98, "F68": -0.72}, "work_function_eV": 5.11, "dipole_e_Å": -0.18, "other_bonds_since_the_reactants": "Mo52–F68, Mo56–F71 and Mo60–O66 parted"}, {"state": "intermediate 1", "is": "a minimum", "energy_eV": 0.45, "lengths_Å": {"Mo65–F68": 3.97, "Mo53–F68": 2.12, "Mo56–F68": 2.19, "Mo57–F68": 2.34}, "other_bonds_since_the_reactants": "Mo61–F71 formed, and Mo52–F68, Mo56–F71 and Mo60–O66 parted"}, {"state": "saddle 2", "is": "a saddle", "energy_eV": 0.58, "lengths_Å": {"Mo65–F68": 3.76, "Mo53–F68": 2.12, "Mo56–F68": 2.22, "Mo57–F68": 2.28}, "angles_deg": {"Mo53–F68–Mo65": 63, "Mo56–F68–Mo65": 84, "Mo57–F68–Mo65": 143}, "imaginary_wavenumber_per_cm": 92, "bonded_neighbours_Å": {"Mo53": "F68 2.12, 11 Mo at 2.54 to 3.38", "Mo56": "F68 2.22, 10 Mo at 2.51 to 3.23", "Mo57": "F71 2.12, F68 2.28, 10 Mo at 2.58 to 3.23", "Mo65": "F67 1.88, O66 1.96, Mo49 2.42, Mo52 2.47, Mo64 2.98, Mo53 3.38", "F68": "Mo53 2.12, Mo56 2.22, Mo57 2.28"}, "bader_charges_e": {"Mo53": 0.31, "Mo56": 0.18, "Mo57": 0.38, "Mo65": 0.93, "F68": -0.73}, "work_function_eV": 5.01, "dipole_e_Å": -0.12, "other_bonds_since_the_reactants": "Mo61–F71 formed, and Mo52–F68, Mo56–F71, Mo60–O66 and Mo61–Mo65 parted"}, {"state": "intermediate 2", "is": "a minimum", "energy_eV": 0.54, "lengths_Å": {"Mo65–F68": 3.64, "Mo53–F68": 2.14, "Mo56–F68": 2.22, "Mo57–F68": 2.24}, "bonded_neighbours_Å": {"Mo53": "F68 2.14, 11 Mo at 2.55 to 3.29", "Mo56": "F68 2.22, 10 Mo at 2.49 to 3.22", "Mo57": "F71 2.13, F68 2.24, 10 Mo at 2.56 to 3.22", "Mo65": "F67 1.88, O66 2.01, Mo52 2.42, Mo49 2.45, Mo64 3.04, Mo53 3.29", "F68": "Mo53 2.14, Mo56 2.22, Mo57 2.24"}, "bader_charges_e": {"Mo53": 0.29, "Mo56": 0.19, "Mo57": 0.39, "Mo65": 0.88, "F68": -0.73}, "work_function_eV": 4.93, "dipole_e_Å": -0.07, "other_bonds_since_the_reactants": "Mo49–O66, Mo53–Mo65 and Mo61–F71 formed, and Mo52–F68, Mo56–F71, Mo60–O66 and Mo61–Mo65 parted"}, {"state": "saddle 3", "is": "a saddle", "energy_eV": 0.91, "lengths_Å": {"Mo65–F68": 2.5, "Mo53–F68": 2.12, "Mo56–F68": 2.26, "Mo57–F68": 3.41}, "angles_deg": {"Mo53–F68–Mo65": 90, "Mo56–F68–Mo65": 110, "Mo57–F68–Mo65": 147}, "imaginary_wavenumber_per_cm": 31, "bonded_neighbours_Å": {"Mo53": "F68 2.12, 11 Mo at 2.54 to 3.27", "Mo56": "F68 2.26, F71 2.30, 10 Mo at 2.54 to 3.22", "Mo57": "F71 2.22, 10 Mo at 2.56 to 3.22", "Mo65": "F67 1.88, F68 2.50, O66 1.98, Mo52 2.42, Mo49 2.54, Mo64 3.04, Mo53 3.27", "F68": "Mo53 2.12, Mo56 2.26, Mo65 2.50"}, "bader_charges_e": {"Mo53": 0.31, "Mo56": 0.35, "Mo57": 0.17, "Mo65": 1.07, "F68": -0.73}, "work_function_eV": 5.09, "dipole_e_Å": -0.17, "other_bonds_since_the_reactants": "Mo49–O66 formed, and Mo52–F68, Mo60–O66 and Mo61–Mo65 parted"}, {"state": "the path's end", "is": "a minimum", "energy_eV": 0.91, "lengths_Å": {"Mo65–F68": 2.33, "Mo53–F68": 2.13, "Mo56–F68": 2.33, "Mo57–F68": 3.47}, "bonded_neighbours_Å": {"Mo53": "F68 2.13, 11 Mo at 2.54 to 3.23", "Mo56": "F71 2.28, F68 2.33, 10 Mo at 2.53 to 3.22", "Mo57": "F71 2.23, 10 Mo at 2.56 to 3.22", "Mo65": "F67 1.88, F68 2.33, O66 1.99, Mo52 2.39, Mo49 2.56, Mo64 3.09, Mo53 3.19", "F68": "Mo53 2.13, Mo65 2.33, Mo56 2.33"}, "bader_charges_e": {"Mo53": 0.3, "Mo56": 0.33, "Mo57": 0.17, "Mo65": 1.11, "F68": -0.74}, "work_function_eV": 5.1, "dipole_e_Å": -0.18, "other_bonds_since_the_reactants": "Mo49–O66 and Mo53–Mo65 formed, and Mo52–F68, Mo60–O66, Mo61–Mo65 and Mo64–Mo65 parted"}, {"state": "the surface after the step", "is": "a minimum", "bonded_neighbours_Å": {"Mo53": "10 Mo at 2.63 to 3.15", "Mo56": "10 Mo at 2.65 to 3.14", "Mo57": "F71 2.30, 10 Mo at 2.58 to 3.16"}, "bader_charges_e": {"Mo53": -0.06, "Mo56": -0.02, "Mo57": 0.15}, "work_function_eV": 4.74, "dipole_e_Å": 0.06}, {"state": "the leaving gas", "is": "a molecule of MoOF₂", "lengths_Å": {"Mo65–F68": 1.87}, "bonded_neighbours_Å": {"Mo65": "O66 1.66, F68 1.87, F67 1.87", "F68": "Mo65 1.87"}, "bader_charges_e": {"Mo65": 2.1, "F68": -0.65}, "moments_muB": {"molecule": 2.0, "Mo65": 1.91}, "homo_lumo_gap_eV": {"r²SCAN+rVV10": 2.12}}]}, "structures": {"about": "Positions in Å of the reacting groups and the atoms that hold them, with the vacuum along +z. The minima and saddles are r²SCAN+rVV10's. The slab is periodic in its plane, so two bonded atoms may be printed a cell apart.", "the path's start": "Mo49 3.53 5.15 12.60; Mo52 4.51 2.64 12.73; Mo53 6.19 5.19 12.64; Mo56 7.35 2.51 12.70; Mo57 8.96 5.26 12.61; Mo60 -0.81 2.54 12.70; Mo61 0.85 5.22 12.68; Mo64 1.86 2.48 12.54; Mo65 2.68 3.87 14.50; O66 0.71 3.55 13.92; F67 3.75 3.91 16.03; F68 6.13 3.46 14.12", "saddle 1": "Mo49 3.71 5.26 12.48; Mo52 4.47 2.52 12.63; Mo53 6.30 5.17 12.65; Mo56 7.22 2.51 12.65; Mo57 9.07 5.21 12.62; Mo60 -0.86 2.47 12.64; Mo61 1.01 5.12 12.74; Mo64 1.80 2.50 12.64; Mo65 3.43 3.96 14.50; O66 1.54 3.83 14.25; F67 4.62 4.08 15.94; F68 7.20 4.01 14.15", "saddle 2": "Mo49 3.72 5.23 12.56; Mo52 4.55 2.48 12.60; Mo53 6.26 5.18 12.64; Mo56 7.29 2.49 12.65; Mo57 9.07 5.19 12.68; Mo60 -0.80 2.46 12.65; Mo61 0.87 5.18 12.66; Mo64 1.87 2.54 12.68; Mo65 3.80 3.83 14.53; O66 1.91 4.06 14.07; F67 5.07 3.94 15.92; F68 7.51 4.21 14.04", "saddle 3": "Mo49 3.66 5.23 12.59; Mo52 4.55 2.42 12.54; Mo53 6.20 5.17 12.70; Mo56 7.26 2.54 12.77; Mo57 9.06 5.20 12.62; Mo60 -0.81 2.50 12.60; Mo61 0.90 5.22 12.62; Mo64 1.81 2.59 12.68; Mo65 3.97 3.64 14.55; O66 2.17 4.21 13.97; F67 4.69 3.19 16.22; F68 6.45 3.90 14.38", "the path's end": "Mo49 3.66 5.25 12.58; Mo52 4.55 2.41 12.53; Mo53 6.19 5.17 12.71; Mo56 7.25 2.53 12.78; Mo57 9.05 5.20 12.62; Mo60 -0.80 2.50 12.61; Mo61 0.92 5.21 12.63; Mo64 1.81 2.60 12.70; Mo65 4.07 3.64 14.53; O66 2.24 4.20 13.98; F67 4.65 3.07 16.23; F68 6.38 3.93 14.43"}, "notes_on_the_results": {"doubts": ["Another proposed path, which might be lower, came to nothing in DFT. The path has a hump, at which no saddle was found."]}, "run_times": ["search for an adatom's site with the learned potential PET-MAD and D3(BJ), 2 runs (71 atoms): 539 to 743 s each on 16 vCPUs (AMD EPYC).", "r²SCAN+rVV10 relaxation, with the learned potential PET-MAD choosing the steps, 13 runs (67 to 71 atoms): 153 to 952 s each on 16 vCPUs (AMD EPYC, AMD EPYC 9755, Intel Xeon).", "r²SCAN+rVV10 single point, with a search for lower electronic states, 21 runs (67 to 71 atoms): 583 to 2,131 s each on 16 vCPUs (AMD EPYC, AMD EPYC 9755, Intel Xeon).", "r²SCAN+rVV10 relaxations of a molecule in the DFT code, from several shapes and spins (4 atoms): 724 s on 8 vCPUs (AMD EPYC).", "starts for a second search with the learned potential PET-MAD and D3(BJ), 2 runs (71 atoms): 158 to 213 s each on 8 vCPUs (AMD EPYC, Intel Xeon).", "searches for saddles and their ends with a learned potential, and not DFT, 9 runs (71 atoms): 24 to 157 s each on one shared H100.", "single points on a second search's paths with the learned potential PET-MAD and D3(BJ), 2 runs (71 atoms): 61 to 63 s each on 4 vCPUs (AMD EPYC, Intel Xeon).", "search for the step's paths with the learned potential PET-MAD and D3(BJ), 2 runs (71 atoms): 600 to 992 s each on 16 vCPUs (AMD EPYC, Intel Xeon).", "r²SCAN+rVV10 search for saddles and their ends in the DFT code, with the learned potential PET-MAD choosing the steps, 2 runs (71 atoms): 6,123 to 52,528 s each on 16 vCPUs (AMD EPYC 9755, Intel Xeon).", "relaxations with the learned potential PET-MAD and D3(BJ) (67 atoms): 397 s on 8 vCPUs (AMD EPYC).", "r²SCAN+rVV10 relaxation of a molecule in the DFT code, with the learned potential PET-MAD choosing the steps, 2 runs (4 atoms): 92 to 153 s each on 8 vCPUs (AMD EPYC, Intel Xeon).", "r²SCAN+rVV10 single point of a molecule in the DFT code, with a search for lower electronic states, 2 runs (4 atoms): 81 to 86 s each on 8 vCPUs (AMD EPYC, Intel Xeon).", "rev-vdW-DF2 single point of a molecule in the DFT code, with a search for lower electronic states (4 atoms): 229 s on 8 vCPUs (Intel Xeon).", "RPBE single point of a molecule in the DFT code, with a search for lower electronic states (4 atoms): 131 s on 8 vCPUs (Intel Xeon).", "rev-vdW-DF2 single point, with a search for lower electronic states, 3 runs (71 atoms): 487 to 639 s each on 16 vCPUs (AMD EPYC 9755, Intel Xeon 6975P-C).", "RPBE single point, with a search for lower electronic states, 3 runs (71 atoms): 564 to 625 s each on 16 vCPUs (AMD EPYC 9755).", "rev-vdW-DF2 single points on 3 structures in the DFT code, with a search for lower electronic states (71 atoms): 1,025 s on 16 vCPUs (AMD EPYC).", "RPBE single points on 3 structures in the DFT code, with a search for lower electronic states (71 atoms): 1,635 s on 16 vCPUs (Intel Xeon).", "r²SCAN+rVV10 force constants by finite differences in the DFT code, 8 runs (67 to 71 atoms): 727 to 3,167 s each on 16 vCPUs (AMD EPYC, AMD EPYC 9755, Intel Xeon 6975P-C).", "r²SCAN+rVV10 force constants by finite differences in the DFT code (4 atoms): 863 s on 8 vCPUs (Intel Xeon).", "search for paths from an adatom's other sides with the learned potential PET-MAD and D3(BJ) (71 atoms): 1,180 s on 16 vCPUs (Intel Xeon).", "relaxations with a learned potential, and not DFT (71 atoms): 1 s on one shared H100.", "r²SCAN+rVV10 rough relaxation of a proposed saddle across its mode in the DFT code, with the learned potential PET-MAD choosing the steps, 10 runs (71 atoms): 151 to 276 s each on 16 vCPUs (AMD EPYC 9755).", "r²SCAN+rVV10 rough relaxation of a proposed minimum in the DFT code, with the learned potential PET-MAD choosing the steps, 8 runs (71 atoms): 194 to 336 s each on 16 vCPUs (AMD EPYC 9755).", "rev-vdW-DF2 single points on 4 structures in the DFT code, with a search for lower electronic states (71 atoms): 3,730 s on 16 vCPUs (AMD EPYC).", "RPBE single points on 4 structures in the DFT code, with a search for lower electronic states (71 atoms): 2,608 s on 16 vCPUs (AMD EPYC 9755)."]}